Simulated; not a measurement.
{"formula": "SnGe3O8", "space_group": "Immm", "property": "elastic stiffness", "method": {"name": "r²SCAN, from the stresses under strains of about 1% with the atoms relaxed, at 0 K", "program": "dft", "known_error": "In our tests of r²SCAN on semiconductors and insulators without moments, the bulk modulus was typically 6% from the measured one (167 crystals), and the shear modulus 4%, mostly too high (57)."}, "notes": ["The constants are the independent ones, in Voigt's notation, with x along a and y in the plane of a and b.", "The first three moduli are a polycrystal's, as Hill's means of Reuss's and Voigt's bounds, and they give the sound speeds and the Debye temperature. The hydrostatic bulk modulus is a single crystal's, in the limit of zero pressure. The minimum conductivity is Cahill's estimate of what vibrations alone would carry in the same solid fully disordered, at high temperature, and isn't the crystal's.", "An elastically stable crystal can still have unstable vibrations.", "The values leave out spin–orbit coupling.", "The remaining notes are on the crystal's structure and ground state.", "The gap of an oxide of Zn, Cd, In or tetravalent Sn in r²SCAN is often half the real one."], "structure": {"cell": {"a": 5.914, "b": 6.322, "c": 6.424}, "sites": [["Sn", "2a", 0, 0, 0], ["Ge", "2b", 0, 0.5, 0.5], ["Ge", "4f", 0.2527, 0.5, 0], ["O", "4i", 0, 0, 0.3144], ["O", "4j", 0.5, 0, 0.3107], ["O", "8n", 0.2667, 0.1998, 0]], "relaxed_in": "r²SCAN", "starting_structure": "an ordered model of a disordered alloy, made by putting other elements into a structure from the Materials Project or the Crystallography Open Database and relaxing it with the learned potential PET-OMat"}, "values": {"bulk_modulus_GPa": 234, "shear_modulus_GPa": 125, "young_modulus_GPa": 319, "poisson_ratio": 0.27, "elastically_stable": true, "elastic_constants_GPa": {"C11": 538, "C12": 194, "C13": 144, "C22": 482, "C23": 2.4, "C33": 469, "C44": 53.9, "C55": 108, "C66": 161}, "density_g_per_cm3": 6.42, "hydrostatic_bulk_modulus_GPa": 228, "bulk_modulus_bounds_GPa": [228, 241], "shear_modulus_bounds_GPa": [110, 141], "universal_anisotropy_index": 1.5, "bulk_over_shear_modulus": 1.87, "young_moduli_along_x_y_z_GPa": [416, 406, 425], "linear_compressibilities_along_x_y_z_per_TPa": [0.71, 1.78, 1.9], "longitudinal_sound_speed_km_per_s": 7.91, "transverse_sound_speed_km_per_s": 4.42, "mean_sound_speed_km_per_s": 4.92, "debye_temperature_K": 680, "minimum_lattice_thermal_conductivity_W_per_m_K": 2.0}, "ground_state": {"method": "r²SCAN", "program": "dft", "energy_above_hull_meV_per_atom": 42, "magnetic_order": "none"}, "run_times": {"this_property": ["r²SCAN relaxation in a fixed cell for the elastic constants, 6 runs (12 atoms, 192 k-points): from 18 s to 43 s (both of those: 5 steps) on 4 vCPUs (Intel Xeon), summing to 2.8 min.", "r²SCAN relaxation in a fixed cell for the elastic constants (12 atoms, 192 k-points, 1 step): 4 s on 16 vCPUs (AMD EPYC).", "Together these used 12 vCPU-minutes."]}}